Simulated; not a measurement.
{"formula": "Al4GeO8", "space_group": "C2/m", "property": "point defect", "of": {"defect": "Mg on Al's site", "site": ["Al", "4i", 0.2396, 0, 0.6357]}, "method": {"name": "DD-RSH-CAM supercell at one k-point, with the atoms held where r²SCAN left them after a search in PBEsol, and corrected for its size", "program": "VASP 6.6.1, with our DFT code for the band gap and the permittivities, and pydefect 0.10.1 for the correction", "known_error": "Four deep acceptors' levels were 0.4 to 1.2 eV deeper than measured."}, "notes": ["Charges from +1 to −1 were calculated, in a supercell of 104 atoms whose images lie 10.8 Å apart. There, at one mean-value k-point, away from Γ, VASP relaxed eleven defect structures with PBEsol, and then, with r²SCAN, the best at each charge that the defect held. A relaxation stops, often at its first step in the second functional, once it is predicted to gain under 4 meV more in the first or 8 meV in the second, and that gain is counted. One that runs out of steps may have up to 50 meV left. The size correction (after Kumagai and Oba) uses a static permittivity of 7.5 to 9.0 by axis. Of two sites it is on the one that is lowest at a charge of −1, by 0.17 eV in PBEsol. Its other charges were started only there, and on another site its levels may differ.", "VASP then ran DD-RSH-CAM on four of the defect's structures and on the perfect cell, with the atoms held. Those are the states that were stable in r²SCAN or might become so, and the hybrid hasn't tested any other charge. The valence-band top is the perfect cell's highest level, moved by r²SCAN's step from its k-point to the true top, and the gap of 8.1 eV is DD-RSH-CAM's by our DFT code. DD-RSH-CAM's share of exact exchange falls from 100% at short range to 33% at long range, which is the inverse of the crystal's electronic permittivity, and is half way between at 0.3 Å.", "This Mg has no valence electron left to give once the defect's charge is −1, so at +1 the further holes are on the host's atoms. Only the nearest neighbours are listed, so longer bonds may be left out.", "The remaining notes are on the crystal's structure and ground state.", "The gap in r²SCAN is typically 20 to 30% too narrow, by our tests."], "caution": "Some of these results are doubtful; see the notes after them.", "structure": {"cell": {"a": 11.731, "b": 2.911, "c": 9.144, "beta": 124.61}, "sites": [["Al", "4i", 0.2396, 0, 0.6357], ["Al", "4i", 0.4622, 0, 0.2856], ["Ge", "2a", 0, 0, 0], ["O", "4i", 0.1072, 0, 0.69], ["O", "4i", 0.1651, 0, 0.2205], ["O", "4i", 0.3557, 0, 0.5403], ["O", "4i", 0.4386, 0, 0.0773]], "relaxed_in": "r²SCAN", "starting_structure": "a calculated one, made by putting other elements into a structure from the Materials Project or the Crystallography Open Database and relaxing it with the learned potential PET-OMat"}, "values": {"host_band_gap_eV": 8.14, "stable_charges": [1, 0, -1], "further_charges_may_be_stable": true, "transition_levels": [{"charges": "+1/0", "above_valence_band_eV": 0.28, "below_conduction_band_eV": 7.86}, {"charges": "0/-1", "above_valence_band_eV": 2.7, "below_conduction_band_eV": 5.44}]}, "ground_state": {"method": "r²SCAN", "program": "our DFT code", "energy_above_hull_meV_per_atom": 16, "magnetic_order": "none"}, "notes_on_the_results": {"notes": ["As the Fermi level rises through the gap, the defect's charge goes from +1 to 0, then −1. (+1/0) lies 0.28 eV above the valence-band top and 7.86 eV below the conduction-band bottom. (0/−1) lies 2.70 eV above the valence-band top and 5.44 eV below the conduction-band bottom.", "Counting from the valence-band top, the study from r²SCAN's energies, in HSE06's gap of 5.9 eV, has (0/−1) at 1.70 eV. That puts (0/−1) 4.25 eV below HSE06's conduction-band bottom. That study's energy at a charge of 0 isn't plain r²SCAN's, whose self-interaction tends to spread a carrier. The trapped hole's energy is taken from its orbital, as calculated in the same structure without that carrier.", "At a charge of −1, it has 6 O at 1.96 to 2.11 Å, where Al had 6 O at 1.85 to 1.99 Å. At a charge of 0, with one unpaired electron and 84% of the atoms' spin on one O, it has 6 O at 1.95 to 2.08 Å, where Al had 6 O at 1.85 to 1.99 Å. At a charge of +1, it has 6 O at 1.94 to 2.05 Å, where Al had 6 O at 1.85 to 1.99 Å, and one O atom has moved 1.8 Å off its site, and two O have formed a bond of 1.55 Å.", "At a charge of +1, DD-RSH-CAM leaves a force of 2.2 eV/Å, net of any in the perfect cell, on an atom, so that state might gain up to some tenths of an eV by relaxing. With self-interaction taken out, the study in r²SCAN traps a hole 1.70 eV from the valence-band top, at a charge of 0. Methods can differ by half an eV or more on such a carrier, even on one structure.", "No starting structure put a second hole into the first one's distortion, so a state with two may lie lower than any here, which would deepen its level or add one.", "In the study in r²SCAN, the last hole at a charge of +1 is bound hardly more deeply, if at all, than one that traps itself in the perfect crystal, which gains 0.87 eV with its self-interaction avoided. So it may belong or pass to the host, and that charge may not be stable. In our tests on nine oxides of Zn, Cd or main-group metals, DD-RSH-CAM's gap was always wider than the measured one, by 0.7 eV on average. So this gap may be too wide, and levels may lie nearer one edge or both than is given."]}, "run_times": {"this_property": ["Our DFT code, r²SCAN DFPT permittivity and Born charges with their ground state (13 atoms, 80 k-points, further k-points of its own for the field's response): 10 s on 16 vCPUs (AMD EPYC).", "Our DFT code, RPA@r²SCAN dielectric matrix at one q-point with its ground state (13 atoms, 5 k-points, 1,153 empty bands, 150 eV screening cutoff): 9 s on 16 vCPUs (AMD EPYC).", "Our DFT code, DD-RSH-CAM single point (13 atoms, 48 k-points): 17 s on 16 vCPUs (Intel Xeon Platinum 8488C).", "Our DFT code, DD-RSH-CAM's screened stand-in single point with band energies (13 atoms, 48 k-points, bands at 1 k-point): 33 s on 16 vCPUs (Intel Xeon).", "Our DFT code, r²SCAN single point (13 atoms, 80 k-points): 5 s on 4 vCPUs (Intel Xeon).", "Our DFT code, HSE06 single point with band energies (13 atoms, 48 k-points, bands at 1 k-point): 23 s on 16 vCPUs (Intel Xeon).", "Our DFT code, r²SCAN single point with band energies (13 atoms, 144 k-points, bands at 4 k-points): 9 s on 4 vCPUs (Intel Xeon Platinum 8488C).", "Our DFT code, r²SCAN DFPT Γ-point phonons, permittivity and Born charges with their ground state (13 atoms, 80 k-points, further k-points of its own for the field's response): 13 s on 16 vCPUs (AMD EPYC).", "pydefect, finite-size charge corrections, 18 runs: 2 to 3 s each on 4 vCPUs (AMD EPYC), summing to 37 s.", "Its runs, timed or not, include those on the perfect crystal, and the semilocal search for the defect's structures."]}}